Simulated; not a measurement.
{"material": "amorphous Al₅₉Si₄₁ oxide", "family": "silicate glasses and oxynitrides", "design": {"base": "Si", "second": "Al", "second_percent": 59, "third": null, "third_percent": 0, "fourth": null, "fourth_percent": 0, "nitrogen": 0}, "nominal_atomic_percent": {"Al": 21.81, "O": 63.03, "Si": 15.16}, "method": "One cell of this glass, which learned potentials quenched from the melt and DFT then relaxed. One cell's values scatter about the glass's. Springs kept the hot anions from pairing. So fast a quench leaves more disorder than a real glass has, and the composition may really crystallise or unmix. VASP then calculated the cells in r²SCAN+rVV10 at one k-point, without spin. A learned potential proposes how the ions follow a strain or a field, and directions in which it slides are pinned. That can leave one cell's modulus a fifth too high. The moduli are Voigt's averages, an upper bound. Neighbours are counted within 1.32 times the cation's usual distance to its three nearest anions, and their means are over the cations. The mean bond length averages each kind of bond's median. The formation energy is from the elements' crystals and molecules, with no correction. The electrons' responses are plain r²SCAN's. The spectrum is of independent electrons on a finer mesh, with the empty bands raised by HSE06's shift. Tauc's line is fitted where α is 30,000 to 200,000 per cm, and no gap is given where it ends well below the cells' lowest transitions. The index is at 633 nm, from ε∞ in a finite field, with that spectrum's dispersion.", "check_against_measurements": {"summary": "Against measurements on dense films and bulk glasses of oxides and oxynitrides, this method's mean error, and its root-mean-square error in a change, were: density 1% low and 5% (45 cases); Young's modulus 18% low and 21% (29 cases); index 1% high and 3% (34 cases); dielectric constant κ 3% low and 37% (76 cases); Tauc gap 13% low and 23% (31 cases, and 1 with no value). Over amorphous materials of all sorts, they were 1% high and 2% for 50 bond lengths, and 1% high and 13% for 53 coordination numbers. No formation energy or thermal conductivity was compared.", "properties": {"density": {"bar": "met", "least_change_taken_as_resolved": "12%"}, "Young's modulus": {"bar": "missed, with an error in a change of 21% (23% among films), against a bar of 11% and 64% for predicting no change", "least_change_taken_as_resolved": "26%"}, "refractive index": {"bar": "missed, with an error in a change of 4.1% among films, against a bar of 3.5% and 19% for predicting no change", "least_change_taken_as_resolved": "7%"}, "dielectric constant κ": {"bar": "missed, with an error in a change of 37% (45% among films), against a bar of 15% and 90% for predicting no change", "least_change_taken_as_resolved": "57%"}, "Tauc gap": {"bar": "missed, with an error in a change of 23%, against a bar of 9% and 39% for predicting no change", "least_change_taken_as_resolved": "26%"}, "mean bond length": {"bar": "missed, with an error in a change of 2.7% among films, against a bar of 2% and 22% for predicting no change", "least_change_taken_as_resolved": "4%"}, "mean coordination number": {"bar": "missed, with an error in a change of 13% (15% among films), against a bar of 10% and 69% for predicting no change", "least_change_taken_as_resolved": "17%"}}}, "atoms_in_the_cell": {"Al": 22, "O": 63, "Si": 15}, "density_g_per_cm3": 2.704, "youngs_modulus_gpa": 92.74, "mean_coordination": 4.27, "mean_bond_length_angstrom": 1.735, "formation_energy_ev_per_atom": -3.058, "static_dielectric_constant": 6.596, "refractive_index": 1.578, "tauc_gap_ev": 6.059, "bulk_modulus_gpa": 58.355, "shear_modulus_gpa": 37.543, "electronic_dielectric_constant": 2.459, "hse06_gap_between_levels_at_gamma_ev": 6.079, "failures": [], "structure_from_the_learned_potential": {"cubic_cell_side_angstrom": 10.779, "positions_angstrom": {"Al": [[10.04, 8.878, 9.522], [5.324, 6.657, 0.233], [5.049, 4.592, 9.203], [2.665, 1.736, 4.453], [1.659, 4.108, 2.267], [2.422, 8.88, 8.746], [10.572, 6.107, 0.448], [5.856, 8.839, 2.605], [3.419, 6.935, 2.288], [4.571, 8.034, 5.182], [0.492, 3.485, 0.085], [1.286, 0.518, 10.477], [7.258, 0.901, 5.622], [2.584, 1.221, 7.394], [3.652, 1.71, 9.826], [3.243, 10.427, 1.857], [4.713, 2.988, 5.616], [7.777, 7.528, 3.886], [8.001, 10.464, 10.053], [5.392, 10.492, 8.43], [5.579, 1.18, 3.068], [0.857, 1.224, 2.495]], "O": [[8.898, 9.125, 0.157], [0.148, 3.045, 5.706], [2.389, 3.724, 0.639], [6.819, 0.506, 4.032], [5.679, 2.445, 1.857], [5.034, 2.778, 10.066], [0.678, 7.462, 1.088], [7.888, 2.675, 8.334], [10.183, 7.534, 6.878], [5.144, 6.472, 9.17], [6.737, 7.67, 10.719], [6.112, 8.316, 4.308], [10.283, 7.14, 9.35], [3.328, 4.566, 9.132], [1.024, 5.294, 10.118], [6.334, 10.589, 9.849], [2.765, 8.617, 2.149], [2.736, 5.315, 2.889], [1.788, 7.42, 8.046], [8.731, 9.67, 8.559], [6.877, 8.041, 7.715], [0.66, 9.886, 9.474], [0.36, 5.187, 7.436], [9.919, 3.495, 9.813], [0.615, 1.823, 0.801], [9.437, 7.888, 4.209], [4.429, 1.868, 4.229], [6.353, 2.422, 6.14], [8.94, 6.511, 0.901], [5.855, 4.266, 7.736], [1.841, 0.71, 5.662], [8.819, 3.338, 4.095], [3.635, 6.957, 4.167], [4.482, 4.547, 4.899], [6.66, 10.537, 7.031], [7.639, 5.822, 4.073], [3.144, 0.601, 0.317], [8.888, 1.384, 5.866], [8.069, 4.473, 6.324], [4.203, 0.951, 8.283], [2.255, 10.095, 7.462], [7.562, 8.373, 2.281], [8.688, 9.367, 6.003], [2.68, 8.705, 10.452], [0.698, 9.145, 5.36], [1.952, 1.654, 9.095], [3.454, 9.367, 5.26], [1.685, 2.789, 3.348], [3.404, 6.226, 0.518], [4.753, 7.078, 6.593], [10.119, 5.389, 4.998], [2.396, 0.504, 3.108], [5.687, 4.862, 0.237], [4.473, 8.933, 8.413], [1.087, 10.197, 1.214], [0.134, 4.587, 1.523], [1.911, 5.12, 5.374], [3.191, 2.537, 6.326], [10.36, 1.224, 3.653], [7.557, 3.115, 0.132], [4.982, 10.359, 2.313], [8.969, 1.069, 10.177], [5.077, 7.408, 1.877]], "Si": [[5.317, 7.567, 7.987], [3.219, 5.403, 4.505], [0.343, 6.725, 7.962], [9.784, 2.189, 4.803], [0.45, 4.634, 5.906], [2.052, 9.88, 5.832], [6.017, 3.243, 0.536], [1.647, 8.681, 0.916], [7.136, 3.495, 7.179], [8.611, 4.787, 4.801], [8.615, 2.589, 9.798], [2.598, 5.069, 10.443], [8.066, 7.818, 0.793], [7.765, 9.319, 7.304], [10.021, 8.46, 5.562]]}}, "structure_relaxed_by_dft": {"cubic_cell_side_angstrom": 10.75, "positions_angstrom": {"Al": [[10.006, 8.853, 9.481], [5.301, 6.654, 0.242], [5.033, 4.587, 9.188], [2.65, 1.726, 4.422], [1.64, 4.085, 2.266], [2.403, 8.865, 8.74], [10.536, 6.087, 0.463], [5.855, 8.826, 2.608], [3.394, 6.933, 2.28], [4.574, 8.013, 5.174], [0.485, 3.479, 0.076], [1.253, 0.53, 10.436], [7.241, 0.894, 5.62], [2.569, 1.239, 7.369], [3.633, 1.716, 9.806], [3.279, 10.406, 1.845], [4.7, 2.981, 5.583], [7.775, 7.501, 3.869], [7.973, 10.435, 10.031], [5.37, 10.475, 8.408], [5.588, 1.186, 3.066], [0.84, 1.14, 2.454]], "O": [[8.88, 9.098, 0.153], [0.161, 3.014, 5.693], [2.374, 3.722, 0.634], [6.819, 0.492, 4.026], [5.694, 2.461, 1.879], [5.011, 2.784, 10.059], [0.661, 7.444, 1.115], [7.869, 2.634, 8.295], [10.169, 7.502, 6.854], [5.116, 6.46, 9.159], [6.71, 7.669, 10.685], [6.116, 8.284, 4.305], [10.241, 7.116, 9.327], [3.312, 4.554, 9.102], [1.014, 5.301, 10.09], [6.308, 10.583, 9.83], [2.74, 8.627, 2.163], [2.707, 5.314, 2.878], [1.79, 7.394, 8.043], [8.695, 9.637, 8.532], [6.852, 8.001, 7.685], [0.652, 9.865, 9.437], [0.358, 5.152, 7.426], [9.9, 3.492, 9.758], [0.604, 1.83, 0.793], [9.443, 7.859, 4.168], [4.418, 1.848, 4.215], [6.334, 2.416, 6.119], [8.9, 6.476, 0.897], [5.86, 4.273, 7.735], [1.836, 0.712, 5.645], [8.801, 3.302, 4.081], [3.627, 6.953, 4.153], [4.489, 4.535, 4.851], [6.634, 10.504, 7.008], [7.629, 5.795, 4.043], [3.117, 0.599, 0.316], [8.875, 1.36, 5.87], [8.061, 4.458, 6.305], [4.187, 0.968, 8.262], [2.258, 10.076, 7.451], [7.55, 8.351, 2.276], [8.665, 9.315, 5.975], [2.643, 8.71, 10.45], [0.718, 9.11, 5.34], [1.934, 1.663, 9.072], [3.478, 9.359, 5.254], [1.669, 2.768, 3.338], [3.392, 6.225, 0.517], [4.719, 7.046, 6.58], [10.109, 5.358, 4.97], [2.401, 0.488, 3.087], [5.678, 4.867, 0.248], [4.456, 8.916, 8.404], [1.001, 10.194, 1.227], [0.124, 4.574, 1.516], [1.921, 5.111, 5.375], [3.182, 2.545, 6.301], [10.34, 1.176, 3.647], [7.545, 3.116, 0.114], [5.004, 10.346, 2.292], [8.961, 1.058, 10.143], [5.054, 7.412, 1.879]], "Si": [[5.289, 7.543, 7.971], [3.217, 5.395, 4.486], [0.346, 6.689, 7.951], [9.771, 2.152, 4.791], [0.462, 4.604, 5.893], [2.063, 9.856, 5.821], [6.014, 3.254, 0.546], [1.601, 8.686, 0.947], [7.119, 3.484, 7.16], [8.598, 4.758, 4.778], [8.599, 2.578, 9.755], [2.586, 5.068, 10.41], [8.044, 7.796, 0.786], [7.739, 9.28, 7.273], [10.011, 8.423, 5.533]]}}, "run_times": ["melt and quench on the learned potential PET-MAD-S 1.6 (with VASP's single points, to correct its pressure), 4 runs (100 atoms): 6,080 to 8,054 s each on 4 vCPUs (AMD EPYC).", "r²SCAN+rVV10 relaxation in VASP, 6 runs (100 to 103 atoms): 155 to 364 s each on 16 vCPUs (AMD EPYC).", "r²SCAN response to a field in VASP, 4 runs (100 to 103 atoms): 439 to 1,642 s each on 16 vCPUs (AMD EPYC, Intel Xeon).", "r²SCAN+rVV10 force constants in VASP, 4 runs (100 to 103 atoms): 349 to 525 s each on 16 vCPUs (AMD EPYC, Intel Xeon).", "r²SCAN+rVV10 elastic constants in VASP, 6 runs (100 to 103 atoms): 542 to 925 s each on 16 vCPUs (AMD EPYC).", "HSE06 levels in VASP, 4 runs (100 to 103 atoms): 79 to 111 s each on 16 vCPUs (AMD EPYC, Intel Xeon).", "r²SCAN optical spectrum in VASP, 4 runs (100 to 103 atoms): 299 to 485 s each on 16 vCPUs (AMD EPYC).", "melt and quench on the learned potential PET-MAD-S 1.6, 2 runs (100 to 103 atoms): 3,908 to 9,399 s each on 4 vCPUs (AMD EPYC, Intel Xeon)."]}